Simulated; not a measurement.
{"formula": "CdGa4P4S", "space_group": "R3m", "property": "point defect", "of": {"defect": "S on P's site", "site": ["P", "3a", 0, 0, 0.0516]}, "method": {"name": "r²SCAN supercell at one k-point, searched from several starting structures in PBEsol, corrected for its size, and set against HSE06's band edges", "program": "VASP 6.6.1, with our DFT code for the band edges and the permittivity, and pydefect 0.10.1 for the correction", "known_error": "This sort of defect wasn't checked systematically, but donors' levels deeper than 0.1 eV were 0.4 eV from measured ones on average, and anion vacancies' 0.6 eV; formation energies were 0.5 eV off for Schottky and Frenkel pairs, nearly all in halides, and a like calculation of neutral oxygen vacancies was 0.8 eV off."}, "notes": ["Only the nearest neighbours are listed, so longer bonds may be left out.", "The remaining notes are on the crystal's structure and ground state.", "The gap in r²SCAN is typically 20 to 30% too narrow, by our tests."], "caution": "Some of these results are doubtful; see the notes after them.", "structure": {"cell": {"a": 3.885, "c": 48.454}, "sites": [["Cd", "3a", 0, 0, 0], ["Ga", "3a", 0, 0, 0.1969], ["Ga", "3a", 0, 0, 0.4007], ["Ga", "3a", 0, 0, 0.5947], ["Ga", "3a", 0, 0, 0.7988], ["P", "3a", 0, 0, 0.0516], ["P", "3a", 0, 0, 0.2459], ["P", "3a", 0, 0, 0.4497], ["P", "3a", 0, 0, 0.8478], ["S", "3a", 0, 0, 0.6421]], "relaxed_in": "r²SCAN", "starting_structure": "a calculated one, made by putting other elements into a structure from the Materials Project or the Crystallography Open Database and relaxing it with the learned potential PET-OMat"}, "values": {"host_band_gap_eV": 2.36, "stable_charges": [1, 0], "transition_levels": [{"charges": "+1/0", "above_valence_band_eV": 2.34, "below_conduction_band_eV": 0.02, "kind": "shallow donor"}], "formation_energy_with_fermi_level_at_valence_band_top_eV": {"+1": -0.87, "0": 1.47}, "formation_energy_with_fermi_level_in_mid_gap_eV": 0.31, "growth_for_these_energies": {"favours_the_defect": "most", "chemical_potentials_from_elements_at_0_K_eV": {"S": -1.19, "P": -0.69}, "in_equilibrium_with": ["the phases into which the crystal would decompose, in its place", "solid GaP from the Materials Project", "solid GaS from the Materials Project"]}, "opposite_growth": {"chemical_potentials_from_elements_at_0_K_eV": {"S": -1.55, "P": -0.27}, "in_equilibrium_with": ["the phases into which the crystal would decompose, in its place", "solid CdS from the Materials Project", "solid CdP₂ from the Materials Project", "solid Cd₃P₂ from the Materials Project"], "adds_to_formation_energy_eV": 0.77}}, "ground_state": {"method": "r²SCAN", "program": "our DFT code", "energy_above_hull_meV_per_atom": 21, "magnetic_order": "none"}, "notes_on_the_results": {"notes": ["Charges from +1 to −1 were calculated, in a supercell of 70 atoms whose images lie 10.3 Å apart. There, at one mean-value k-point, away from Γ, VASP relaxed 13 defect structures with PBEsol, and then, with r²SCAN, the best at each charge that the defect held. A relaxation stops, often at its first step in the second functional, once it is predicted to gain under 4 meV more in the first or 8 meV in the second, and that gain is counted. One that runs out of steps may have up to 50 meV left. The size correction (after Kumagai and Oba) uses a static permittivity of 11.1 to 11.2 by axis. Of three sites it is on the one that is lowest at a charge of +1, by 0.29 and 0.41 eV in PBEsol. Its other charges were started only there, and on another site its levels may differ. Of the four sites that P has, only three were calculated.", "Aligned by the mean electrostatic potential, HSE06's valence-band top lies 0.25 eV below r²SCAN's, and its conduction-band bottom 0.20 eV above r²SCAN's, whose gap is 1.91 eV with the supercell's settings. Unless it is said below, a deep level stays put while those edges move, so its depth changes by that edge's shift.", "The level (+1/0) is shallow: no deeper state of its electron was found by a search that began in PBEsol, and a hydrogen-like model with a calculated band mass of 0.2 free-electron masses binds it by roughly 0.022 eV.", "At a charge of +1, it has 3 Ga at 2.45 Å and 1 Cd at 2.58 Å, where P had 3 Ga at 2.37 Å and 1 Cd at 2.50 Å.", "These energies put the crystal 21 meV per atom above its competing phases of other formulas, which is within the functional's error, so it is taken as level with them, which narrows the chemical potentials' range or fixes them.", "At a charge of −1 the extra electrons spread widely from each of the search's usual starting structures that settled in PBEsol, whose conduction band lies too low. So four distorted starting structures were relaxed again at a k-point where that band lies 0.34 eV higher. The lowest structure that kept those electrons localised was relaxed in r²SCAN at the usual k-point, but gave no such state there. A DX centre isn't ruled out.", "These further numbers aren't settled. A state at a charge of −1 isn't counted, since some of the charge is in a band. If it is counted, then by r²SCAN's own states, at +1 and −1, (+1/−1) lies 0.04 eV below the conduction-band bottom. A carrier in a wide orbital is counted from its band edge there, and moves with it from r²SCAN to HSE06. The energy of so spread an electron depends on the cell. At its one k-point, the perfect crystal's lowest empty level lies 0.08 eV above the conduction-band bottom.", "With the Fermi level less than 0.87 eV above the valence-band top its energy is below zero, so it would form until it had pushed the Fermi level back."]}, "run_times": {"this_property": ["Our DFT code, r²SCAN single point (10 atoms, 49 k-points): 6 s on 4 vCPUs (Intel Xeon Platinum 8375C).", "Our DFT code, HSE06 single point with band energies (10 atoms, 49 k-points, bands at 1 k-point): 39 s on 16 vCPUs (AMD EPYC).", "Our DFT code, r²SCAN single point with band energies (10 atoms, 121 k-points, bands at 4 k-points): 23 s on 4 vCPUs (Intel Xeon Platinum 8259CL).", "Our DFT code, r²SCAN DFPT Γ-point phonons, permittivity and Born charges with their ground state (10 atoms, 100 k-points, 675-point k-mesh for the density and further k-points of its own for the field's response): 76 s on 16 vCPUs (Intel Xeon).", "pydefect, finite-size charge corrections, 13 runs: 2 to 3 s each on 4 vCPUs (AMD EPYC), summing to 36 s.", "Its runs, timed or not, include those on the perfect crystal, and any on an element, but not those behind its hull of competing phases."]}}